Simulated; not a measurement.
{"formula": "C12H7Br3O", "space_group": "P-1", "property": "electric field gradients and quadrupole couplings", "method": {"name": "r²SCAN+rVV10", "program": "dft", "known_error": "In our tests on 74 crystals, 83 quadrupole couplings of various elements lay typically 10% from the measured ones, and within 25% four times in five, though small ones can be far off."}, "notes": ["The gradients are for atoms at rest. Vzz is the tensor's principal value of largest size. A coupling is the size of eQVzz/h, for the isotope's tabulated quadrupole moment Q (Stone, IAEA, INDC(NDS)-0833, 2021). A site's number counts its element's sites in the structure's order.", "Our tests had no ²H. Where water or a CH₃, NH₃ or NH₄ group turns, a measured coupling is an average, and can be far smaller.", "The remaining notes are on the crystal's structure and ground state.", "In a crystal of molecules, the gap in r²SCAN+rVV10 was typically 35 to 45% narrower than by G₀W₀ in our tests."], "caution": "Some of these results are doubtful; see the notes after them.", "values": {"sites": {"C1": {"Vzz_1e21_V_per_m2": 2.16, "asymmetry": 0.44}, "C2": {"Vzz_1e21_V_per_m2": 2.4, "asymmetry": 0.26}, "C3": {"Vzz_1e21_V_per_m2": -2.98, "asymmetry": 0.86}, "C4": {"Vzz_1e21_V_per_m2": 3.12, "asymmetry": 0.07}, "C5": {"Vzz_1e21_V_per_m2": -2.31, "asymmetry": 0.96}, "C6": {"Vzz_1e21_V_per_m2": -3.92, "asymmetry": 0.47}, "C7": {"Vzz_1e21_V_per_m2": -3.16, "asymmetry": 0.71}, "C8": {"Vzz_1e21_V_per_m2": 2.5, "asymmetry": 0.17}, "C9": {"Vzz_1e21_V_per_m2": -2.9, "asymmetry": 0.72}, "C10": {"Vzz_1e21_V_per_m2": 2.08, "asymmetry": 0.35}, "C11": {"Vzz_1e21_V_per_m2": 2.13, "asymmetry": 0.22}, "C12": {"Vzz_1e21_V_per_m2": 2.98, "asymmetry": 0.11}, "H1": {"Vzz_1e21_V_per_m2": 2.88, "asymmetry": 0.05, "isotope": "2H", "quadrupole_coupling_size_MHz": 0.199, "highest_NQR_line_MHz": 0.152}, "H2": {"Vzz_1e21_V_per_m2": 2.82, "asymmetry": 0.08, "isotope": "2H", "quadrupole_coupling_size_MHz": 0.195, "highest_NQR_line_MHz": 0.15}, "H3": {"Vzz_1e21_V_per_m2": 2.87, "asymmetry": 0.06, "isotope": "2H", "quadrupole_coupling_size_MHz": 0.198, "highest_NQR_line_MHz": 0.152}, "H4": {"Vzz_1e21_V_per_m2": 2.91, "asymmetry": 0.07, "isotope": "2H", "quadrupole_coupling_size_MHz": 0.201, "highest_NQR_line_MHz": 0.155}, "H5": {"Vzz_1e21_V_per_m2": 2.88, "asymmetry": 0.08, "isotope": "2H", "quadrupole_coupling_size_MHz": 0.199, "highest_NQR_line_MHz": 0.153}, "H6": {"Vzz_1e21_V_per_m2": 2.86, "asymmetry": 0.08, "isotope": "2H", "quadrupole_coupling_size_MHz": 0.198, "highest_NQR_line_MHz": 0.153}, "H7": {"Vzz_1e21_V_per_m2": 2.85, "asymmetry": 0.06, "isotope": "2H", "quadrupole_coupling_size_MHz": 0.197, "highest_NQR_line_MHz": 0.151}, "O": {"Vzz_1e21_V_per_m2": 18.2, "asymmetry": 0.9, "isotope": "17O", "quadrupole_coupling_size_MHz": 11.3, "highest_NQR_line_MHz": 3.03}, "Br1": {"Vzz_1e21_V_per_m2": 75.9, "asymmetry": 0.07, "Vzz_axis": "towards a neighbouring C", "isotope": "79Br", "quadrupole_coupling_size_MHz": 567, "highest_NQR_line_MHz": 283}, "Br2": {"Vzz_1e21_V_per_m2": 78.2, "asymmetry": 0.1, "Vzz_axis": "towards a neighbouring C", "isotope": "79Br", "quadrupole_coupling_size_MHz": 584, "highest_NQR_line_MHz": 292}, "Br3": {"Vzz_1e21_V_per_m2": 78.9, "asymmetry": 0.13, "Vzz_axis": "towards a neighbouring C", "isotope": "79Br", "quadrupole_coupling_size_MHz": 589, "highest_NQR_line_MHz": 295}}}, "structure": {"cell": {"a": 5.962, "b": 9.826, "c": 11.244, "alpha": 109.13, "beta": 100.95, "gamma": 99.01}, "sites": [["C", "2i", 0.0123, 0.2838, 0.0626], ["C", "2i", 0.0388, 0.8761, 0.5921], ["C", "2i", 0.059, 0.1985, 0.9487], ["C", "2i", 0.0336, 0.2773, 0.4573], ["C", "2i", 0.0618, 0.8103, 0.1738], ["C", "2i", 0.0877, 0.0416, 0.3321], ["C", "2i", 0.1604, 0.6384, 0.9482], ["C", "2i", 0.231, 0.348, 0.4325], ["C", "2i", 0.2344, 0.7302, 0.1795], ["C", "2i", 0.2847, 0.6433, 0.0676], ["C", "2i", 0.2875, 0.1095, 0.308], ["C", "2i", 0.3583, 0.2636, 0.3589], ["H", "2i", 0.0651, 0.6583, 0.4839], ["H", "2i", 0.1059, 0.2873, 0.1564], ["H", "2i", 0.192, 0.9329, 0.5738], ["H", "2i", 0.285, 0.4679, 0.4698], ["H", "2i", 0.3857, 0.044, 0.2497], ["H", "2i", 0.4211, 0.5836, 0.0751], ["H", "2i", 0.5129, 0.3165, 0.3389], ["O", "2i", 0.006, 0.8891, 0.2841], ["Br", "2i", 0.2356, 0.5243, 0.7955], ["Br", "2i", 0.2868, 0.0861, 0.9582], ["Br", "2i", 0.4087, 0.7443, 0.3435]], "relaxed_in": "r²SCAN+rVV10", "starting_structure": "a measured one from the Crystallography Open Database"}, "ground_state": {"method": "r²SCAN+rVV10", "program": "dft", "energy_above_hull_meV_per_atom": 254, "magnetic_order": "none"}, "notes_on_the_results": {"notes": ["By Löwdin's projections, Br1's p orbital along the axis of Vzz holds 1.19 electrons, and the two across it 1.94 each on average; Br2's p orbital along the axis of Vzz holds 1.19 electrons, and the two across it 1.94 each on average; Br3's p orbital along the axis of Vzz holds 1.16 electrons, and the two across it 1.94 each on average. These counts move charge from anions to cations, so they compare only between sites with like neighbours, and to about 0.03 electron. In our tests such counts followed large changes of a gradient, but not always those of about 10%.", "Where the asymmetry is near 1, Vzz's sign and axis say little.", "The remaining notes are on the crystal's structure and ground state.", "Its volume ends 7% smaller than in the measured structure from which it began. The calculation leaves out thermal and zero-point expansion."]}, "run_times": {"this_property": ["r²SCAN+rVV10 single point with electric field gradients (46 atoms, 72 k-points): 25 s on 16 vCPUs (AMD EPYC).", "r²SCAN+rVV10 single point (46 atoms, 72 k-points): 29 s on 16 vCPUs (AMD EPYC).", "Together these used 14 vCPU-minutes."]}}